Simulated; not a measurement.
{"material": "Ir in Ti", "family": "solutes and basal stacking faults in ruthenium and titanium", "design": {"metal": "Ti", "solute": "Ir"}, "method": "The DFT code. r²SCAN with PAW at 420 eV and Gaussian smearing of 0.2 eV, extrapolated to none. Periodic stacks of six basal layers of four atoms, with and without the intrinsic fault I₂, have their atoms relaxed in a fixed cell, on a mesh of 17×17×6 k-points in Ru and 15×15×6 in Ti. A solute's volume comes from the stress in a crystal of 96 atoms, which the learned potential PET-OMat (for Ru) or PET-MAD (for Ti) relaxes first. V, Cr, Mn, Fe and Co are given a starting spin. If that potential finds that a rattle lowers any stack with the solute, all four start from its rattled minima, on a coarser mesh.", "check_against_measurements": {"summary": "No measured slope was found for any hcp metal, so the checks are on others. Five solutes' slopes in Cu and Ag were off by 60% of their size, and the ratio between two pure fcc metals' faults by about 30%. A sixth slope, of Mg in Al (Kritzinger 1967), whose measured change is within its own error, was missed by 36 mJ/m² for each at.%. The one hcp metal with a measured fault, Co, came out with the wrong sign (−75 mJ/m², against 27, Korner 1983), and so isn't offered.", "properties": {"slope of the stacking-fault energy": {"bar": "unchecked", "least_change_taken_as_resolved": "20 mJ/m² per at.%"}}}, "no_result": "In the learned potential PET-MAD, two layers of a stack slide 0.9 Å over each other, so it no longer has the stacking that was meant.", "run_times": ["r²SCAN lattice constants in the DFT code (2 atoms): 86 s on 16 vCPUs (Intel Xeon).", "r²SCAN equation of state in the DFT code (2 atoms): 23 s on 16 vCPUs (Intel Xeon).", "vibrations with the learned potential PET-MAD (96 atoms): 45 s on 16 vCPUs (AMD EPYC).", "search for sites, and vibrations, with the learned potential PET-MAD (96 atoms): 94 s on 16 vCPUs (Intel Xeon).", "r²SCAN relaxation, 3 runs (24 to 96 atoms): 23 to 1,241 s each on 16 vCPUs (AMD EPYC).", "r²SCAN relaxation (24 atoms): 325 s on 60 vCPUs (AMD EPYC).", "search for states of lower symmetry with the learned potential PET-MAD (24 atoms): 37 s on 16 vCPUs (Intel Xeon)."]}